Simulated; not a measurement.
{"formula": "CsDyCdSe3", "space_group": "Cmcm", "property": "relaxed structure and ground state", "method": {"name": "revPBE+D3", "program": "our DFT code", "in_general": "The crystal is relaxed with density functional theory in our DFT code, a plane-wave PAW code, using revPBE+D3, with spin. That is revPBE, a GGA functional, with the D3(BJ) correction for dispersion forces. DFT starts from a learned potential's guess (PET-MAD or PET-OMat) where that lies near the starting structure, and from the starting structure too where the guess goes far. A few collinear magnetic orders are tried wherever a moment survives, and the relaxation keeps the starting symmetry unless such an order lowers it. All this is at 0 K, for perfectly ordered crystals, without zero-point energy, spin–orbit coupling or a Hubbard U.", "caveats": ["Holding 4f in the core can leave false steps in formation energy against La and Lu, which keep it in the valence. We haven't measured them in revPBE+D3. A frozen 4f shell overstates the lanthanides' contraction. In our r²SCAN tests against measured cells, insulators' volumes were typically 2% too large with Pr or Nd and 1 to 2% too small with Dy to Tm, against 0.5% too large with Y, La or Lu.", "Our PAW files hold the 4f electrons of Dy in the core, as those of a trivalent ion, so its 4f moments and levels are left out unless a method treats that shell by name."]}, "notes": ["Dy is calculated as trivalent, with its 4f electrons held in the core, so their moment and levels are left out. Its PAW file is pslibrary's, regenerated by Quantum ESPRESSO 7.5's atomic code with an added f projector that was set by agreement with VASP.", "Holding 4f in the core can leave false steps in formation energy against La and Lu, which keep it in the valence. We haven't measured them in revPBE+D3. A frozen 4f shell overstates the lanthanides' contraction. In our r²SCAN tests against measured cells, insulators' volumes were typically 2% too large with Pr or Nd and 1 to 2% too small with Dy to Tm, against 0.5% too large with Y, La or Lu."], "values": {"volume_Å3_per_atom": 30.66, "density_g_per_cm3": 5.82, "formation_energy_eV_per_atom": -1.347, "band_gap_eV": 2.23, "least_direct_gap_eV": 2.23, "magnetic_order_without_4f_moments": "none"}, "structure": {"cell": {"a": 4.204, "b": 15.921, "c": 10.993}, "sites": [["Cs", "4c", 0, 0.2559, 0.25], ["Dy", "4a", 0, 0, 0], ["Cd", "4c", 0, 0.5423, 0.25], ["Se", "4c", 0, 0.9385, 0.25], ["Se", "8f", 0, 0.3787, 0.5423]], "relaxed_in": "revPBE+D3", "starting_structure": "a measured one from the Crystallography Open Database", "before_relaxation": {"space_group": "Cmcm", "cell": {"a": 4.242, "b": 15.827, "c": 11.083}, "sites": [["Cs", "4c", 0, 0.2574, 0.25], ["Dy", "4a", 0, 0, 0], ["Cd", "4c", 0, 0.5417, 0.25], ["Se", "4c", 0, 0.9402, 0.25], ["Se", "8f", 0, 0.3798, 0.5453]]}}, "measured": ["Measured at 153 K: a = 4.242 Å, b = 15.827 Å and c = 11.083 Å (Mitchell et al., Inorganic Chemistry, 2003; COD 4313794). The relaxed volume is 1.1% smaller. In the measured cell, the relaxed fractional coordinates put every atom within 0.04 Å of its measured place."], "notes_on_the_results": {"notes": ["Relaxed CsDyCdSe₃: space group Cmcm, 12 atoms in the primitive cell, 30.66 Å³ per atom, 5.82 g/cm³", "Neighbours: Cs has 8 Se (2 at 3.59, 2 at 3.76 and 4 at 3.77 Å). Dy has 6 Se (4 at 2.89 and 2 at 2.92 Å) [DySe₆ octahedron, angles 86 to 94°]. Cd has 4 Se (2 at 2.61 and 2 at 2.67 Å) [CdSe₄ tetrahedron, angles 104 to 122°]. Se1 has 2 Cd at 2.67 Å, 2 Dy at 2.92 Å and 2 Cs at 3.59 Å. Se2 has 1 Cd at 2.61 Å, 2 Dy at 2.89 Å and 3 Cs (1 at 3.76 and 2 at 3.77 Å). The shortest Dy–Cd distance is 3.53 Å and Cs–Cd 4.00 Å.", "Formation energy: −1.347 eV per atom, from bcc Cs (space group Im-3m), hcp Dy (space group P6_3/mmc), hcp Cd (space group P6_3/mmc) and trigonal Se (space group P3_121).", "Magnetism: no moments survive from a start with parallel spins. Dy's 4f moment is left out, since its 4f electrons are held in the core.", "Band gap (revPBE+D3): 2.23 eV, direct, at Γ."]}, "run_times": {"this_calculation": ["Our DFT code, revPBE+D3 single point, 2 runs (12 atoms): 12 s (120 k-points) and 21 s (24 k-points, spin-polarised) on 4 vCPUs (AMD EPYC).", "Our DFT code, revPBE+D3 relaxation (12 atoms, 24 k-points, 7 steps): 48 s on 4 vCPUs (AMD EPYC).", "Our DFT code, revPBE+D3 single point with band energies, 2 runs (12 atoms, 48 k-points): 9 s (bands at 4 k-points) and 18 s (bands at 49 k-points) on 4 vCPUs (AMD EPYC).", "s-dftd3, D3 dispersion energies at several volumes (12 atoms): 1 s on 4 vCPUs (Intel Xeon).", "Together these used 7.3 vCPU-minutes."]}}